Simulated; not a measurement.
{"material": "amorphous SiO₂/largely crystalline HfO₂ with an oxide layer of 75% In and 25% Sr", "family": "dipole layers between amorphous silica and largely crystalline hafnia", "design": {"dopant": "In", "codopant": "Sr", "share": 25}, "added_cations_1e14_per_cm2": {"In": 5.44, "Sr": 1.81}, "method": "Learned potentials made this structure. NEP89 quenched the two films, and PET-MAD relaxed them, and then, with every mass set to 25 u, melted the middle of the stack at 5000 K, held it at 3200 K for 4.5 ps, cooled it to 1400 K in 9 ps and then to 100 K, and relaxed it. r²SCAN at 500 eV (PAW, Γ point, dipole correction) then relaxed it for up to 12 steps, towards 0.12 eV/Å. Atoms tagged 0 stayed where the potentials put them, and those tagged 2 moved as one body. The undoped stacks' and crystalline oxides' values were calculated beforehand in the DFT code, with the same PAW files. A threshold shift is the vacuum step of a blank, which is the same stack with a layer of HfO₂, less this stack's.", "check_against_measurements": "This method missed its check: for six elements, differences between mean shifts were 0.32 V off, where 0.25 was allowed and predicting no change gives 0.44. That supports a large change's direction, and not its size. The other quantities are unchecked. No measured shift was compared for In. Measured with Sr alone, in other stacks: the most negative of five caps of unknown dose (Kirsch et al., Applied Physics Letters, 2008), whose shifts were 0.25 to 0.6 V in size (Sivasubramani et al., VLSI Symposium 2007).", "limits": "There is no silicon channel, gate metal or fixed charge, and the layer was put at the interface by hand. The potentials have no explicit long-range electrostatics. PET-MAD's energies favour large dipoles more than r²SCAN's do, so it probably exaggerates differences between layers. The slab's free faces can set its gap. The melt's height is fixed by an assumed volume for each oxide, which the added thickness mostly repeats.", "note": "This is one small glass. Its step scatters from glass to glass by 0.6 to 1.2 V, depending on the layer, so only the mean of many is a prediction. A state's shares are as the DFT code divides it among the atoms, and another division would give other shares.", "zero_of_the_shifts": "The blank only adds HfO₂ to HfO₂, which should shift nothing, yet its vacuum step lies 0.26 ± 0.05 V from that of the stack with no layer, for an unknown cause. So the zero of these shifts is unsure by about that much, and those from the blank were mostly more negative than the measured ones.", "threshold_shift_of_all_cells_V": {"mean": -0.549, "standard_error": 0.076, "cells": 127, "mean_from_the_stack_with_no_layer": -0.278}, "r2SCAN": {"vacuum_step_hafnia_less_silica_eV": 0.033, "slab_gap_eV": 2.116, "highest_filled_state_shares": {"Si": 0.0, "O": 0.95, "Hf": 0.05, "In": 0.0, "Sr": 0.0}, "lowest_empty_state_shares": {"Si": 0.08, "O": 0.54, "Hf": 0.0, "In": 0.38, "Sr": 0.01}, "threshold_shift_V": -1.95, "largest_force_left_eV_per_angstrom": 0.092, "dopants": {"In": {"effective_coordination_number": 4.07, "oxygen_bond_angstrom": 2.085, "share_of_its_oxygens_on_Si": 0.62, "share_of_its_oxygens_on_Hf": 0.43}, "Sr": {"effective_coordination_number": 5.53, "oxygen_bond_angstrom": 2.576, "share_of_its_oxygens_on_Si": 0.5, "share_of_its_oxygens_on_Hf": 0.58}}, "Si_O_Si_bridges": 41, "oxygens_on_one_Si": 14, "O_O_bonds": 0}, "structure_from_the_learned_potentials": {"cell_angstrom": [10.5, 10.5, 29.0], "elements": "Si Si O O Si O Si O O O O O Si O O O Si O O O O Si O O Si O O O O O Si O O O O O O Si O O Si O O O Si O O O O O O Si O Si O O O Si O Si Si O Si Si Si Si Si O Si O Si O O O O Hf O Hf O O Hf O O Hf Hf Hf O Hf Hf O Hf O O O O O O O O Hf Hf O O O Hf Hf O Hf O O O O O Hf O O Hf Hf O O O Hf O O O O O Hf O O O Hf Hf O O O O Hf Hf Hf O O O O O O O O In In In O Sr O O O In O O In In O Sr", "tags": "1110110010101001010011110011100110001110111001110010000001111010000001102221222211111211211112222121222122122211211222111121112111222122112121211111111111111111111", "positions_angstrom": [[0.173, 6.888, 15.261], [0.692, 4.847, 11.31], [9.338, 7.705, 10.185], [8.092, 8.083, 7.87], [0.26, 2.848, 9.156], [0.9, 6.469, 16.653], [3.524, 4.917, 7.896], [3.116, 3.634, 6.951], [2.005, 10.374, 10.335], [4.098, 6.416, 5.404], [2.853, 2.397, 14.07], [0.769, 2.7, 5.975], [0.716, 0.519, 11.053], [2.774, 8.664, 6.374], [2.64, 6.227, 7.537], [7.675, 2.055, 9.795], [5.498, 5.743, 6.036], [0.578, 4.308, 9.77], [1.29, 6.825, 5.448], [4.812, 10.078, 5.968], [3.158, 8.025, 10.191], [4.458, 3.222, 10.261], [1.678, 6.141, 11.348], [4.756, 10.012, 10.773], [6.309, 0.128, 6.162], [5.06, 5.32, 7.543], [8.86, 8.35, 12.908], [4.489, 6.171, 11.505], [3.598, 4.337, 9.428], [6.863, 2.955, 7.605], [2.055, 2.389, 6.931], [5.104, 2.084, 9.313], [3.142, 7.9, 12.842], [10.346, 6.828, 7.789], [1.585, 2.335, 8.489], [8.13, 5.674, 8.883], [1.352, 1.167, 12.408], [6.115, 10.002, 11.635], [6.623, 0.959, 12.24], [6.619, 6.899, 5.98], [6.56, 0.419, 13.808], [10.45, 1.746, 10.283], [6.974, 5.633, 12.77], [3.594, 10.123, 8.403], [2.75, 7.057, 6.143], [7.887, 0.068, 14.668], [5.774, 4.016, 11.005], [1.35, 3.769, 12.32], [6.418, 1.572, 5.403], [9.166, 7.465, 5.548], [10.045, 9.963, 11.343], [3.431, 10.082, 6.797], [10.021, 4.987, 6.038], [7.791, 7.989, 6.263], [2.642, 0.963, 6.433], [6.151, 4.342, 5.429], [6.517, 0.387, 7.747], [3.077, 7.047, 11.523], [10.423, 5.589, 14.358], [3.385, 9.612, 9.933], [2.308, 2.491, 12.554], [9.66, 3.036, 7.958], [5.499, 5.146, 12.25], [9.029, 7.041, 8.709], [10.364, 6.546, 6.178], [6.956, 3.012, 5.972], [6.589, 1.735, 8.633], [8.534, 3.008, 5.576], [9.867, 3.431, 6.383], [9.53, 4.786, 11.609], [8.906, 8.782, 11.346], [7.341, 9.453, 5.71], [5.683, 7.354, 23.591], [8.075, 9.103, 21.584], [2.876, 0.353, 23.538], [5.045, 4.076, 17.96], [5.354, 2.104, 21.78], [9.492, 0.35, 22.069], [5.682, 0.354, 23.591], [2.826, 9.104, 21.582], [0.083, 0.379, 18.057], [3.576, 3.69, 16.426], [1.57, 3.901, 19.131], [2.668, 2.157, 19.336], [10.309, 7.474, 18.119], [6.827, 9.103, 23.168], [9.285, 5.664, 17.965], [7.99, 2.047, 19.387], [4.241, 7.354, 22.064], [9.238, 7.645, 15.64], [2.52, 9.133, 19.444], [4.826, 7.489, 15.87], [7.372, 9.266, 10.923], [5.354, 5.603, 21.779], [2.825, 2.105, 21.582], [0.434, 0.35, 23.594], [2.825, 5.607, 21.582], [6.92, 1.144, 17.641], [8.124, 3.854, 23.543], [7.991, 5.352, 19.388], [1.579, 5.601, 23.169], [5.683, 3.855, 23.593], [0.104, 9.102, 21.781], [3.929, 0.285, 19.996], [6.828, 5.603, 23.169], [1.578, 2.101, 23.169], [6.286, 5.971, 18.357], [6.828, 2.102, 23.17], [0.433, 3.852, 23.597], [2.874, 3.853, 23.537], [3.928, 7.429, 19.886], [3.723, 5.725, 17.923], [8.075, 2.104, 21.585], [4.917, 7.417, 17.904], [9.3, 2.048, 17.757], [2.875, 7.354, 23.54], [9.491, 7.351, 22.069], [4.242, 3.854, 22.065], [1.452, 0.469, 19.621], [9.136, 3.764, 19.998], [6.698, 0.399, 19.961], [2.576, 5.57, 19.539], [0.103, 5.601, 21.782], [4.382, 2.04, 18.202], [1.041, 8.13, 14.62], [8.91, 7.393, 19.858], [0.102, 2.102, 21.784], [5.314, 0.221, 18.482], [6.188, 3.701, 16.237], [5.816, 1.508, 14.71], [0.435, 7.351, 23.594], [1.58, 9.1, 23.168], [9.491, 3.851, 22.07], [1.291, 7.177, 19.496], [8.124, 7.354, 23.544], [8.124, 0.352, 23.542], [6.773, 3.618, 19.065], [7.956, 9.27, 19.502], [4.242, 0.355, 22.066], [4.668, 3.202, 14.967], [5.353, 9.104, 21.778], [9.303, 0.373, 19.876], [8.075, 5.605, 21.584], [0.12, 0.354, 15.789], [1.176, 9.111, 17.887], [4.019, 3.944, 19.914], [3.514, 2.585, 11.428], [1.636, 1.741, 17.468], [2.102, 0.97, 15.599], [3.187, 8.32, 14.829], [7.74, 2.098, 16.066], [4.742, 4.504, 13.498], [0.316, 3.945, 16.96], [6.38, 8.81, 18.364], [3.882, 9.256, 17.952], [9.193, 9.226, 17.925], [9.742, 9.462, 14.579], [5.9, 9.456, 13.234], [3.576, 10.254, 15.172], [7.949, 4.076, 10.04], [8.795, 4.644, 13.556], [8.961, 3.15, 14.858], [6.923, 7.566, 14.543]]}, "structure_after_r2SCAN": {"cell_angstrom": [10.5, 10.5, 29.0], "elements": "Si Si O O Si O Si O O O O O Si O O O Si O O O O Si O O Si O O O O O Si O O O O O O Si O O Si O O O Si O O O O O O Si O Si O O O Si O Si Si O Si Si Si Si Si O Si O Si O O O O Hf O Hf O O Hf O O Hf Hf Hf O Hf Hf O Hf O O O O O O O O Hf Hf O O O Hf Hf O Hf O O O O O Hf O O Hf Hf O O O Hf O O O O O Hf O O O Hf Hf O O O O Hf Hf Hf O O O O O O O O In In In O Sr O O O In O O In In O Sr", "tags": "1110110010101001010011110011100110001110111001110010000001111010000001102221222211111211211112222121222122122211211222111121112111222122112121211111111111111111111", "positions_angstrom": [[-0.104, 6.946, 15.168], [0.536, 4.839, 11.279], [9.272, 7.713, 10.181], [8.092, 8.083, 7.87], [0.248, 2.84, 9.14], [0.434, 6.47, 16.612], [3.524, 4.917, 7.896], [3.116, 3.634, 6.951], [1.755, 10.27, 10.162], [4.098, 6.416, 5.404], [2.62, 2.372, 13.944], [0.769, 2.7, 5.975], [0.534, 0.454, 10.963], [2.774, 8.664, 6.374], [2.64, 6.227, 7.537], [7.659, 2.052, 9.797], [5.498, 5.743, 6.036], [0.489, 4.312, 9.734], [1.29, 6.825, 5.448], [4.812, 10.078, 5.968], [2.919, 7.965, 10.005], [4.394, 3.198, 10.239], [1.516, 6.124, 11.323], [4.51, 9.919, 10.761], [6.309, 0.128, 6.162], [5.06, 5.32, 7.543], [8.615, 8.352, 12.855], [4.333, 6.284, 11.351], [3.544, 4.325, 9.409], [6.863, 2.955, 7.605], [2.055, 2.389, 6.931], [5.093, 2.088, 9.29], [2.886, 8.035, 12.642], [10.346, 6.828, 7.789], [1.585, 2.335, 8.489], [8.13, 5.674, 8.883], [1.244, 1.078, 12.279], [5.896, 9.908, 11.562], [6.407, 0.892, 12.066], [6.619, 6.899, 5.98], [6.266, 0.476, 13.666], [10.351, 1.728, 10.208], [6.726, 5.788, 12.72], [3.594, 10.123, 8.403], [2.75, 7.057, 6.143], [7.548, 0.141, 14.581], [5.653, 4.058, 10.983], [1.175, 3.7, 12.216], [6.418, 1.572, 5.403], [9.166, 7.465, 5.548], [9.792, 9.996, 11.301], [3.431, 10.082, 6.797], [10.021, 4.987, 6.038], [7.791, 7.989, 6.263], [2.642, 0.963, 6.433], [6.151, 4.342, 5.429], [6.517, 0.387, 7.747], [2.879, 7.076, 11.395], [10.158, 5.684, 14.207], [3.188, 9.551, 9.864], [2.147, 2.43, 12.424], [9.66, 3.036, 7.958], [5.298, 5.257, 12.141], [9.029, 7.041, 8.709], [10.364, 6.546, 6.178], [6.956, 3.012, 5.972], [6.589, 1.735, 8.633], [8.534, 3.008, 5.576], [9.867, 3.431, 6.383], [9.374, 4.788, 11.54], [8.7, 8.766, 11.3], [7.341, 9.453, 5.71], [4.936, 7.448, 23.341], [7.328, 9.197, 21.334], [2.128, 0.448, 23.288], [4.382, 4.18, 17.772], [4.607, 2.198, 21.53], [8.745, 0.444, 21.819], [4.935, 0.448, 23.341], [2.079, 9.199, 21.331], [-0.572, 0.467, 17.829], [3.093, 3.806, 16.148], [0.866, 3.995, 18.924], [1.994, 2.256, 19.13], [9.597, 7.568, 17.868], [6.08, 9.197, 22.918], [8.554, 5.779, 17.662], [7.282, 2.139, 19.163], [3.494, 7.448, 21.814], [8.966, 7.726, 15.561], [1.81, 9.211, 19.207], [4.365, 7.544, 15.692], [7.148, 9.162, 10.841], [4.607, 5.697, 21.529], [2.078, 2.199, 21.332], [-0.314, 0.445, 23.344], [2.078, 5.701, 21.332], [6.255, 1.224, 17.406], [7.376, 3.949, 23.293], [7.312, 5.444, 19.151], [0.831, 5.695, 22.919], [4.935, 3.949, 23.343], [-0.644, 9.196, 21.531], [3.216, 0.372, 19.735], [6.081, 5.697, 22.919], [0.831, 2.196, 22.919], [5.613, 6.058, 18.145], [6.08, 2.197, 22.919], [-0.314, 3.946, 23.347], [2.126, 3.948, 23.287], [3.217, 7.526, 19.651], [3.053, 5.814, 17.704], [7.328, 2.199, 21.335], [4.24, 7.494, 17.73], [8.656, 2.134, 17.526], [2.128, 7.448, 23.29], [8.744, 7.446, 21.819], [3.495, 3.949, 21.815], [0.744, 0.556, 19.388], [8.444, 3.856, 19.732], [5.981, 0.493, 19.724], [1.841, 5.679, 19.283], [-0.644, 5.696, 21.532], [3.694, 2.123, 17.961], [0.757, 8.179, 14.528], [8.212, 7.49, 19.588], [-0.645, 2.196, 21.534], [4.625, 0.308, 18.236], [5.713, 3.811, 16.123], [5.496, 1.649, 14.429], [-0.312, 7.446, 23.344], [0.832, 9.194, 22.918], [8.744, 3.945, 21.82], [0.577, 7.295, 19.286], [7.377, 7.448, 23.294], [7.377, 0.446, 23.292], [6.071, 3.713, 18.904], [7.261, 9.38, 19.255], [3.495, 0.449, 21.816], [4.307, 3.336, 14.78], [4.606, 9.199, 21.528], [8.595, 0.472, 19.622], [7.328, 5.7, 21.334], [-0.254, 0.479, 15.562], [0.479, 9.199, 17.644], [3.305, 4.032, 19.662], [3.389, 2.533, 11.337], [1.004, 1.881, 17.281], [1.759, 1.083, 15.554], [2.853, 8.478, 14.626], [7.22, 2.209, 15.895], [4.428, 4.645, 13.325], [-0.337, 4.019, 16.753], [5.695, 8.9, 18.131], [3.177, 9.32, 17.705], [8.491, 9.343, 17.657], [9.424, 9.534, 14.438], [5.642, 9.461, 13.174], [3.246, 10.397, 15.053], [7.914, 4.063, 9.997], [8.492, 4.807, 13.45], [8.49, 3.319, 14.75], [6.57, 7.652, 14.681]]}, "run_times": ["melt and quench of 2 cells with the learned potential PET-MAD, 64 runs (163 atoms): 2,027 to 4,912 s each on 4 vCPUs (AMD EPYC, Intel Xeon).", "r²SCAN relaxation, 127 runs (163 atoms): 136 to 1,043 s each on 16 vCPUs (AMD EPYC, Intel Xeon).", "HSE06 single point, 4 runs (163 atoms): 420 to 833 s each on 16 vCPUs (AMD EPYC, Intel Xeon)."]}